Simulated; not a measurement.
{"reaction": "[WO(OH)₃(H₂O)₂] + H⁺ + e⁻ ⇌ [W(OH)₄(H₂O)₂]", "what": "Reduction of W(V) with only water's ligands, at a net charge of 0, to W(IV), with a proton for each electron", "about": "An equilibrium in water at 25 °C and infinite dilution, of the sort that decides what wet etches, cleans and polishes dissolve and keep in solution. A complex here has one central atom, and is given in its lowest form found, with whatever number of bound waters that has. Ions and ligands are crossed to fill series, so many of these species would really precipitate, polymerise or react further, or form too slowly to be seen, and none of that is considered.", "series": ["Reduction of M(V) with only water's ligands, at a net charge of 0, to M(IV), with a proton for each electron", "Reduction of W(V) with only water's ligands, at a net charge of q, to W(IV), with a proton for each electron"], "method": {"solvent": "There are two models of the water, both inside a continuum. The fuller one gives each solute 12 explicit outer waters, beyond any that are bound to its centre. The other has no outer waters. The continuum has no hydrogen bonds, and hydrates small or highly charged ions too weakly, so without outer waters a reaction that neutralises charge is often too favourable by many powers of ten.", "structures": "The learned potential OrbMol-v2, with a cheap continuum and corrections from DFT, searched the number of bound waters, the donors, the protons' places, the shape and the conformation. The lowest forms were then relaxed in B3LYP-D4 by PySCF, in C-PCM water with SMD's radii, with def2-SVP on H to F, def2-TZVP on heavier atoms (less the main groups' f functions), and diffuse functions on N, chalcogens and halogens. They were ranked by their free energy in ωB97M-V, the main method, less 8 kJ/mol for each bound water, which is our estimate of its gain from outer waters. The lowest was given outer waters, as were any close second and any likely form with one or two more bound waters, which may last only among outer ones. The lowest of those was then taken, by that method and the potential's vibrations, or by DFT's own where those were in doubt. It's used in every method. The model with no outer waters uses the form from which that cluster was begun, which needn't be its own lowest. Except under its clusters, a species is described below as it is with no outer waters.", "outer_waters": "The learned potential searched about 250 arrangements of the outer waters on that form, and B3LYP-D4 relaxed the whole of the likeliest cluster in which the solute keeps its protons and ligands. Its vibrations are from one-sided differences of DFT's forces, less the potential's estimate of their anharmonic error. A solute X has the chemical potential of X(H₂O)₁₂, less that of (H₂O)₁₂ at a twelfth of the liquid's concentration. One minimum so stands for the liquid's many arrangements. Bound waters may come off as it relaxes, which leaves more than 12 outer ones, and those further ones are subtracted at water's own chemical potential. The solute's conformation isn't searched again among the waters, so it may keep an inner hydrogen bond that they would really open. A free ligand, or an ion with only water's ligands, usually has the mean of two or three independent searches. Any CCSD(T) value with outer waters is ωB97M-V's, plus what CCSD(T) changes in the reaction without them, in which each proton is for this counted as H₃O⁺ less H₂O. There is none if a species has another form among the waters.", "free_energies": "All methods share the terms for nuclear motion: a rigid rotor with B3LYP-D4's unscaled harmonic vibrations, from differences of its forces, with Grimme's free-rotor entropy for modes under about 100 cm⁻¹. Small imaginary wavenumbers, which waters' nearly free turns often give, count as real. The terms include the spin's multiplicity and the symmetry number, which for a complex and its clusters is that of its donors on the nearest ideal polyhedron, halved if it's chiral and its ligand isn't. A linear complex has the whole molecule's, if that is larger. Other forms, conformers and orbital degeneracy aren't counted. Solutes are at 1 mol/L, and water is the pure liquid.", "stand_ins": "So it searched again, with a closed-shell element standing in for the centre, for the outer waters of [WO(OH)₃(H₂O)₂], and for the outer waters of [W(OH)₄(H₂O)₂]. DFT relaxed both results with the real element, and the second was taken if it was clearly lower or a new form.", "energies": "Final energies are single points by PySCF, in the def2-TZVPD basis with density fitting, in SMD's continuum of water at 25 °C, with SMD18's radii for Br and I and at least 2 Å for each metal. Elements past Kr have def2's scalar-relativistic core potentials, and there is no other relativity, no spin–orbit coupling and no counterpoise correction. The second continuum is C-PCM, with 1.2 times the van der Waals radii (1.32 Å for H, and at least 2.4 Å for metals) and no surface tensions. The values in a vacuum are on the same structures. There most ions with two or more negative charges don't bind their last electrons, which only the basis holds in. Open shells are unrestricted. Several fillings of the centre's open shell were tried where its levels lie close.", "water": "With outer waters, a water molecule's chemical potential is the step from (H₂O)₁₂ to (H₂O)₁₃, by the means of about 16 searches of each. Without them, it's that of one molecule in the continuum, at 55.34 mol/L.", "electrons": "The electron is at the standard hydrogen electrode, with H₂ gas at 1 bar calculated in the same method.", "properties": "Charges, spins and Wiberg's bond orders are of ωB97M-V's orbitals in SMD, in intrinsic atomic orbitals that are built on the free atoms' Hartree–Fock orbitals. The frontier levels are that calculation's too, where the lowest empty one is often a diffuse state, and the dipole is about the centre of mass.", "tests": "Of 464 species that were searched again with twice the starts, 13 came out over 14 kJ/mol lower with outer waters, which is 2.5 powers of ten in a constant, and 13 as much higher. The largest fall was 25 kJ/mol. Of 925 searches of outer waters on ions that had several, 1 ended over 25 kJ/mol above their middle one, or the lower of two. Such a stray is left out, but wouldn't be noticed in a complex with a ligand, which nearly always has only one. In 189 reactions with no outer waters, ωB97M-V/def2-QZVPPD was 2.9 kJ/mol from the main method on average (4.2% of their free energies' mean size). In 189 reactions with no outer waters, ωB97M-V by Psi4 was 0.9 kJ/mol from the main method on average (1.3% of their free energies' mean size).", "runs": "The runs below include those on rival forms, whose warnings needn't apply to the forms that are used."}, "results": [{"model": "with 12 outer waters", "equation": "[WO(OH)₃(H₂O)₂] + H⁺ + e⁻ ⇌ [W(OH)₄(H₂O)₂]", "known_error": "Against 76 potentials that were measured, or follow from measured constants, ωB97M-V's values with 12 outer waters were 0.20 V off on average (34% of their mean size), with a mean error of +0.12. The other methods' average misses were: PBE0-D3(BJ) 0.19, r²SCAN-D4 0.31, CCSD(T) 0.08 (on 12). Between like-charged cases that differ only in the ion or the ligand, the 104 changes were off by 35% of their measured mean size, and 96% of the 83 of 0.2 V or more had the right sign. Within one oxidation state, the 46 changes were off by 14% of their measured mean size, and 100% of the 35 of 0.2 V or more had the right sign. The check of ωB97M-V, whose marks were 0.3 V, 50% and 85%, was passed. For the 4 with this case's charges, the mean error was +0.08. For the 47 with only water's ligands, the mean error was +0.14, with a standard deviation of 0.27. Too few have this ion to give an error for those.", "scatter": "Independent searches of one solute's outer waters scatter by about 6 kJ/mol, which here is a standard deviation of about 0.05 in the value.", "standard potential against the hydrogen electrode, in V": {"ωB97M-V": -0.83, "PBE0-D3(BJ)": -0.87, "r²SCAN-D4": -1.1}, "agreement": "The 3 methods agree in sign, and span 0.27, or 33% of ωB97M-V's value. They share the structures and the model of the water, whose errors aren't in that spread."}, {"model": "with no outer waters", "equation": "[WO(OH)₃(H₂O)₂] + H⁺ + e⁻ ⇌ [W(OH)₄(H₂O)₂]", "known_error": "Against 76 potentials that were measured, or follow from measured constants, ωB97M-V's values with no outer waters were 0.47 V off on average (83% of their mean size), with a mean error of +0.43. The other methods' average misses were: PBE0-D3(BJ) 0.36, r²SCAN-D4 0.27, LC-ωPBE-D3(BJ) 0.44, CCSD(T) 0.29 (on 12). Between like-charged cases that differ only in the ion or the ligand, the 104 changes were off by 29% of their measured mean size, and 99% of the 83 of 0.2 V or more had the right sign. Within one oxidation state, the 46 changes were off by 18% of their measured mean size, and 100% of the 35 of 0.2 V or more had the right sign. The check of ωB97M-V, whose marks were 0.3 V, 50% and 85%, was missed. For the 4 with this case's charges, the mean error was +0.25. For the 47 with only water's ligands, the mean error was +0.43, with a standard deviation of 0.37. Too few have this ion to give an error for those.", "standard potential against the hydrogen electrode, in V": {"ωB97M-V": -0.85, "PBE0-D3(BJ)": -0.91, "r²SCAN-D4": -1.12, "LC-ωPBE-D3(BJ)": -0.8}, "agreement": "The 4 methods agree in sign, and span 0.32, or 38% of ωB97M-V's value. They share the structures and the model of the water, whose errors aren't in that spread.", "in_another_continuum": {"ωB97M-V in C-PCM": -0.83}}], "change_per_unit_of_pH_V": -0.059, "free_energy's_parts_kJ_per_mol, with H₂ as the reductant": {"ωB97M-V energy in a vacuum": 47.4, "ωB97M-V SMD solvation": 10.2, "B3LYP-D4 nuclear motion, with spin and symmetry": 24.3, "total with no outer waters": 81.9, "ωB97M-V change to the model with outer waters": -1.5, "total with 12 outer waters": 80.4}, "species": [{"species": "[WO(OH)₃(H₂O)₂]", "spin": "doublet", "spins_tried": ["doublet"], "ωB97M-V_⟨S²⟩": 0.754, "coordination_number": 6, "shape": "distorted octahedral", "opposite_each_other": ["H₂O and O", "H₂O and OH", "OH and OH"], "bonds_to_the_centre": [{"donor": "O", "B3LYP-D4_lengths_Å": [1.729], "ωB97M-V_bond_orders": [1.73]}, {"donor": "OH", "B3LYP-D4_lengths_Å": [1.953, 1.985, 1.991], "ωB97M-V_bond_orders": [0.77, 0.68, 0.67]}, {"donor": "H₂O", "B3LYP-D4_lengths_Å": [2.185, 2.422], "ωB97M-V_bond_orders": [0.32, 0.18]}], "ωB97M-V_charges_e": {"W": 1.91, "O": -0.72, "OH, on average": -0.5, "H₂O, on average": 0.16}, "ωB97M-V_spin_on_the_centre": 0.96, "most_positive_proton": {"on": "O", "ωB97M-V_charge_e": 0.447, "B3LYP-D4_bond_length_Å": 0.973}, "ωB97M-V_levels_eV": {"highest filled": -7.814, "lowest empty": 0.632}, "ωB97M-V_dipole_D": 13.62, "ωB97M-V_SMD_solvation_energy_kJ_per_mol": -193.9, "B3LYP-D4_zero_point_energy_kJ_per_mol": 240.3, "symmetry_number": 1, "searched": {"relaxations by the learned potential": 264, "constitutions ranked by DFT": 16, "forms that DFT began to relax": 6}, "other_forms": [{"form": "[WO(OH)₃(H₂O)]", "spin": "doublet", "shape": "trigonal bipyramidal", "donors": {"OH": 3, "O": 1, "H₂O": 1}, "free_energy_above_it_with_no_outer_waters_kJ_per_mol": {"ωB97M-V": -7.4, "PBE0-D3(BJ)": -13.0, "r²SCAN-D4": -7.8, "LC-ωPBE-D3(BJ)": -9.9}}], "B3LYP-D4_harmonic_wavenumbers_cm⁻¹": "103 135 153 158 170 175 200 203 216 239 256 270 287 298 348 369 377 443 524 540 561 608 683 744 799 862 934 1563 1590 3716 3750 3752 3764 3774 3786 3831", "B3LYP-D4_atoms_Å": "W 0.000 0.000 0.000; O -0.368 -1.094 1.288; O 0.300 1.730 0.938; O 0.020 -1.163 -1.609; O 2.149 -0.389 0.076; O 0.859 1.450 -1.740; O -1.755 0.662 -0.545; H 2.747 0.354 0.271; H 1.368 1.011 -2.441; H -2.050 1.464 -0.084; H 1.411 2.186 -1.431; H 1.202 1.909 1.249; H 2.541 -0.874 -0.671; H -0.768 -1.124 -2.173", "forms_compared_with_outer_waters": {"about": "Each is from its own search, and as DFT left it. Their free energies are by ωB97M-V and the learned potential's vibrations, and are unsure by about 10 kJ/mol. ", "forms": [{"form": "[WO(OH)₃(H₂O)₂]", "spin": "doublet", "shape": "octahedral", "donors": {"O": 1, "OH": 3, "H₂O": 2}, "free_energy_kJ_per_mol": 0}, {"form": "[WO(OH)₃(H₂O)]", "spin": "doublet", "shape": "trigonal bipyramidal", "donors": {"OH": 3, "O": 1, "H₂O": 1}, "free_energy_kJ_per_mol": 18}]}, "its_clusters_with_outer_waters": [{"hydrogen_bonds_given_to_the_outer_waters": 7, "hydrogen_bonds_taken_from_them": 5, "ωB97M-V_charge_on_them_e": 0.14, "B3LYP-D4_bonds_to_the_centre_Å": {"O": [1.739], "OH": [1.958, 1.996, 2.005], "H₂O": [2.163, 2.355]}, "ωB97M-V_chemical_potential_less_that_with_no_outer_waters_kJ_per_mol": -19.6}, {"hydrogen_bonds_given_to_the_outer_waters": 7, "hydrogen_bonds_taken_from_them": 6, "ωB97M-V_charge_on_them_e": 0.01, "B3LYP-D4_bonds_to_the_centre_Å": {"O": [1.724], "OH": [1.959, 2.006, 2.019], "H₂O": [2.142, 2.411]}, "ωB97M-V_chemical_potential_less_that_with_no_outer_waters_kJ_per_mol": -17.7}], "the_first_cluster's_B3LYP-D4_atoms_Å": "W 0.000 0.000 0.000; O -0.070 -0.627 1.620; O 0.106 1.958 0.375; O -0.093 -1.688 -1.078; O 2.157 -0.131 -0.091; O 0.515 0.831 -2.143; O -1.884 0.241 -0.474; H 2.680 0.708 -0.239; H 0.901 0.199 -2.801; H -2.310 1.078 -0.173; H 1.035 1.670 -2.218; H 0.900 2.252 0.875; H 2.488 -0.798 -0.756; H 0.748 -2.125 -1.291; O 1.807 3.223 -2.298; H 2.009 3.597 -3.169; H 1.022 3.724 -1.940; O 3.513 2.127 -0.494; H 3.002 2.609 -1.191; H 4.426 2.062 -0.813; O -0.370 4.170 -1.075; H -1.185 4.030 -1.603; H -0.297 3.354 -0.509; O -2.760 3.474 -2.399; H -2.581 2.593 -2.815; H -3.365 3.944 -2.992; O -1.271 -1.424 -4.573; H -1.634 -0.585 -4.214; H -1.544 -2.090 -3.896; O -3.269 2.579 0.173; H -2.749 3.138 0.771; H -3.171 3.000 -0.712; O -2.045 0.942 -3.173; H -2.273 0.543 -2.303; H -1.083 1.085 -3.029; O 1.339 -0.941 -4.041; H 1.750 -0.554 -4.828; H 0.408 -1.185 -4.305; O 2.713 -1.983 -1.919; H 3.586 -2.361 -2.103; H 2.348 -1.677 -2.783; O 2.324 2.726 1.956; H 2.286 1.884 2.465; H 2.923 2.550 1.202; O 1.916 0.347 3.360; H 2.659 -0.275 3.324; H 1.226 -0.054 2.786; O -1.985 -2.990 -2.420; H -1.297 -2.527 -1.863; H -1.735 -3.925 -2.407"}, {"species": "[W(OH)₄(H₂O)₂]", "spin": "triplet", "spins_tried": ["triplet", "singlet"], "ωB97M-V_⟨S²⟩": 2.006, "coordination_number": 6, "shape": "distorted octahedral", "opposite_each_other": ["H₂O and OH", "H₂O and OH", "OH and OH"], "bonds_to_the_centre": [{"donor": "OH", "B3LYP-D4_lengths_Å": [1.959, 1.986, 1.986, 2.017], "ωB97M-V_bond_orders": [0.8, 0.71, 0.71, 0.68]}, {"donor": "H₂O", "B3LYP-D4_lengths_Å": [2.243, 2.294], "ωB97M-V_bond_orders": [0.28, 0.25]}], "ωB97M-V_charges_e": {"W": 1.73, "OH, on average": -0.51, "H₂O, on average": 0.16}, "ωB97M-V_spin_on_the_centre": 1.84, "most_positive_proton": {"on": "O", "ωB97M-V_charge_e": 0.438, "B3LYP-D4_bond_length_Å": 0.973}, "ωB97M-V_levels_eV": {"highest filled": -6.897, "lowest empty": 0.613}, "ωB97M-V_dipole_D": 13.41, "ωB97M-V_SMD_solvation_energy_kJ_per_mol": -183.7, "B3LYP-D4_zero_point_energy_kJ_per_mol": 265.0, "symmetry_number": 2, "searched": {"relaxations by the learned potential": 660, "constitutions ranked by DFT": 39, "forms that DFT began to relax": 22}, "other_forms": [{"form": "[W(OH)₄(H₂O)]", "spin": "triplet", "shape": "trigonal bipyramidal", "donors": {"OH": 4, "H₂O": 1}, "free_energy_above_it_with_no_outer_waters_kJ_per_mol": {"ωB97M-V": 7.5, "PBE0-D3(BJ)": 1.3, "r²SCAN-D4": 6.5, "LC-ωPBE-D3(BJ)": 5.4}}, {"form": "[WO(OH)₂(H₂O)₃]", "spin": "singlet", "shape": "octahedral", "donors": {"H₂O": 3, "OH": 2, "O": 1}, "free_energy_above_it_with_no_outer_waters_kJ_per_mol": {"ωB97M-V": 39.2, "PBE0-D3(BJ)": 51.4, "r²SCAN-D4": 57.8, "LC-ωPBE-D3(BJ)": 61.4}}], "B3LYP-D4_harmonic_wavenumbers_cm⁻¹": "62 106 118 123 140 143 158 173 183 211 232 262 300 318 342 381 414 434 444 516 520 560 616 620 622 750 760 766 786 1572 1572 3725 3735 3752 3752 3755 3781 3798 3812", "B3LYP-D4_atoms_Å": "W 0.000 0.000 0.000; O -1.686 0.744 -0.741; O 1.912 -0.507 -0.178; O -0.101 0.554 1.876; O 0.041 -0.848 -2.131; O -0.717 -1.778 0.626; O 0.788 2.031 -0.534; H -0.833 -2.423 -0.088; H 0.236 2.550 -1.144; H 0.189 1.463 2.053; H -0.553 -0.407 -2.761; H -2.326 0.093 -1.070; H 2.084 -1.440 -0.380; H 0.917 -0.862 -2.553; H 1.687 2.050 -0.906", "its_clusters_with_outer_waters": [{"hydrogen_bonds_given_to_the_outer_waters": 7, "hydrogen_bonds_taken_from_them": 6, "ωB97M-V_charge_on_them_e": -0.04, "B3LYP-D4_bonds_to_the_centre_Å": {"OH": [1.945, 1.99, 2.015, 2.08], "H₂O": [2.182, 2.229]}, "ωB97M-V_chemical_potential_less_that_with_no_outer_waters_kJ_per_mol": -24.2}, {"hydrogen_bonds_given_to_the_outer_waters": 8, "hydrogen_bonds_taken_from_them": 6, "ωB97M-V_charge_on_them_e": -0.02, "B3LYP-D4_bonds_to_the_centre_Å": {"OH": [1.923, 2.013, 2.013, 2.071], "H₂O": [2.193, 2.28]}, "ωB97M-V_chemical_potential_less_that_with_no_outer_waters_kJ_per_mol": -16.8}, {"hydrogen_bonds_given_to_the_outer_waters": 7, "hydrogen_bonds_taken_from_them": 6, "ωB97M-V_charge_on_them_e": -0.04, "B3LYP-D4_bonds_to_the_centre_Å": {"OH": [1.948, 1.99, 2.001, 2.073], "H₂O": [2.189, 2.263]}, "ωB97M-V_chemical_potential_less_that_with_no_outer_waters_kJ_per_mol": -19.4}], "the_first_cluster's_B3LYP-D4_atoms_Å": "W 0.000 0.000 0.000; O -1.542 0.714 -1.083; O 1.713 -0.867 0.523; O -0.295 1.029 1.625; O 0.288 -1.244 -1.827; O -1.109 -1.608 0.713; O 1.269 1.598 -0.772; H -1.488 -2.114 -0.022; H 0.759 2.276 -1.285; H 0.303 1.794 1.791; H -0.040 -0.831 -2.663; H -2.441 0.406 -0.825; H 1.613 -1.757 0.904; H 1.200 -1.608 -1.987; H 2.026 1.260 -1.329; O -1.095 -0.143 3.926; H -1.901 -0.591 3.599; H -0.787 0.344 3.118; O 1.246 -1.646 4.024; H 1.869 -0.991 3.643; H 0.383 -1.168 4.048; O -4.101 0.066 -0.120; H -4.597 -0.597 -0.624; H -3.897 -0.372 0.740; O -1.080 0.161 -3.702; H -1.374 0.502 -2.819; H -0.608 0.901 -4.113; O 0.694 -3.300 1.848; H 0.937 -2.805 2.667; H -0.040 -2.758 1.453; O -0.665 3.173 -1.808; H -1.184 2.355 -1.595; H -0.743 3.281 -2.767; O 2.849 0.308 2.645; H 3.811 0.193 2.626; H 2.511 -0.093 1.797; O -3.193 -1.140 2.235; H -2.385 -1.376 1.682; H -3.629 -1.983 2.432; O 1.701 2.807 2.409; H 2.235 1.982 2.513; H 2.110 3.276 1.666; O 2.760 -2.255 -2.052; H 2.964 -2.771 -2.847; H 2.759 -2.903 -1.298; O 2.606 -4.062 -0.005; H 1.944 -3.816 0.688; H 3.440 -4.177 0.476; O 3.337 0.502 -2.058; H 3.461 0.739 -2.989; H 3.198 -0.472 -2.056"}], "run_times": ["a search by a learned potential (OrbMol-v2, with a cheap continuum), with single points by B3LYP-D4 in C-PCM water in PySCF, 4 runs (3 to 15 atoms): 18 to 162 s each on 8 vCPUs (AMD EPYC, Intel Xeon).", "relaxation of the likeliest forms by B3LYP-D4 in C-PCM water, in PySCF, 6 runs (12 to 15 atoms): 147 to 433 s each on 8 vCPUs (AMD EPYC, Intel Xeon).", "a search by a learned potential (OrbMol-v2, with a cheap continuum), with single points and forces by B3LYP-D4 in C-PCM water in PySCF, 4 runs (15 to 18 atoms): 169 to 223 s each on 8 vCPUs (AMD EPYC, Intel Xeon).", "relaxation of the likeliest forms by B3LYP-D4 in C-PCM water, in PySCF (3 atoms): 17 s on 4 vCPUs (AMD EPYC).", "vibrations by B3LYP-D4 in C-PCM water, in PySCF, 3 runs (2 to 11 atoms): 5 to 345 s each on 4 vCPUs (AMD EPYC).", "def2-TZVPD single points in PySCF, in four functionals in SMD water, and in ωB97M-V also in C-PCM and a vacuum, 15 runs (2 to 15 atoms): 5 to 391 s each on 4 vCPUs (AMD EPYC, Intel Xeon).", "vibrations by B3LYP-D4 in C-PCM water, in PySCF, 5 runs (12 to 15 atoms): 143 to 319 s each on 16 vCPUs (AMD EPYC, Intel Xeon).", "a search of outer waters by a learned potential (OrbMol-v2, with a cheap continuum), 7 runs (47 to 51 atoms): 502 to 1,118 s each on 32 vCPUs (AMD EPYC, Intel Xeon).", "relaxation with outer waters by B3LYP-D4 in C-PCM water, in PySCF, 14 runs (47 to 51 atoms): 783 to 2,383 s each on 16 vCPUs (AMD EPYC, Intel Xeon).", "a search of outer waters by a learned potential (OrbMol-v2, with a cheap continuum), with a closed-shell stand-in for the centre, 7 runs (47 to 51 atoms): 618 to 1,428 s each on 32 vCPUs (AMD EPYC, Intel Xeon).", "def2-TZVPD single points in PySCF, in three functionals in SMD water, 7 runs (47 to 51 atoms): 1,090 to 1,819 s each on 16 vCPUs (AMD EPYC, Intel Xeon).", "vibrations with outer waters by B3LYP-D4 in C-PCM water, in PySCF, 15 runs (50 to 51 atoms): 1,181 to 2,042 s each on 32 vCPUs (AMD EPYC, Intel Xeon).", "relaxation by B3LYP-D4 in C-PCM water, in PySCF (2 atoms): 17 s on 4 vCPUs (AMD EPYC)."]}